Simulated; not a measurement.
{"formula": "Ba2LaBiO6", "space_group": "Fm-3m", "property": "band gap", "method": {"name": "HSE06, without phonons or spin–orbit coupling, but for the values that name the coupling", "program": "dft", "known_error": "In our tests on 150 semiconductors to which it gave 1 to 4 eV, HSE06 missed the measured gap by 0.3 eV on average, and was up to about 1 eV too narrow in ionic ones."}, "notes": ["The change that spin–orbit coupling makes to the gap is from HSE06 made self-consistent with it.", "In our tests on 16 gaps under 4 eV, HSE06 with the coupling was 0.2 eV narrower than measured on average, and it can be 1 eV narrower in an ionic crystal."], "structure": {"cell": {"a": 8.843}, "sites": [["Ba", "8c", 0.25, 0.25, 0.25], ["La", "4a", 0, 0, 0], ["Bi", "4b", 0.5, 0.5, 0.5], ["O", "24e", 0.2635, 0, 0]], "relaxed_in": "r²SCAN", "starting_structure": "a calculated one from the Open Quantum Materials Database"}, "values": {"band_gap_eV": 3.81, "gap_type": "indirect", "valence_top_at": "L", "conduction_bottom_at": "X", "least_direct_gap_eV": 4.06, "least_direct_gap_at": "X", "band_gap_with_spin_orbit_eV": 3.73, "least_direct_gap_with_spin_orbit_eV": 4.1}, "measured": ["Measured on Ba2LaBiO6 (C2/m): band gap 1.6 eV (optical absorption).", "Measured on Ba2LaBiO6 (monoclinic double perovskite, C2/m): optical gap 1.77 eV (powder, diffuse reflectance).", "Measured on Ba2LaBiO6 (phase not stated): optical gap 1.77 eV (powder, diffuse reflectance)."], "ground_state": {"method": "r²SCAN", "program": "dft", "energy_above_hull_meV_per_atom": 29, "band_gap_eV": 2.93, "band_gap_with_spin_orbit_eV": 2.86, "magnetic_order": "none"}, "notes_on_the_results": {"notes": ["The remaining notes are on the crystal's structure and ground state.", "The crystal lies 29 meV per atom above another structure of this formula, one from the Materials Project in space group C2/m."]}, "run_times": {"this_property": ["HSE06 single point with band energies, 2 runs (10 atoms): 11 s (4×4×4 k-mesh, bands at 1 k-point) and 11 s (3×3×3 k-mesh, bands at 2 k-points) on 16 vCPUs (AMD EPYC).", "HSE06+SOC single point with band energies (10 atoms, 3×3×3 k-mesh, bands at 2 k-points): 33 s on 16 vCPUs (Intel Xeon).", "Together these used 15 vCPU-minutes."]}}